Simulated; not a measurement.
{"formula": "Ba2PdAu", "space_group": "P4/mmm", "property": "plasma frequency and Fermi velocity", "method": {"name": "r²SCAN", "program": "The DFT code and BoltzTraP2 26.3.1", "known_error": "In our tests on 28 metals, its plasma frequencies missed the measured ones by 13% in the median and were mostly too high, most of all in the magnets Fe and FeSn, at 1.7 and 2.6 times the measured."}, "notes": ["BoltzTraP2 interpolated the bands from 180 irreducible k-points. The sums over the Fermi surface are at 300 K, without spin–orbit coupling. The plasma frequency is Drude's, unscreened. All electrons are taken to have one mean free path λ, which isn't calculated. Correlations that make electrons heavier are left out."], "caution": "The crystal's structure or ground state is in some doubt; see the notes after the results.", "structure": {"cell": {"a": 5.532, "c": 3.954}, "sites": [["Ba", "2e", 0, 0.5, 0.5], ["Pd", "1a", 0, 0, 0], ["Au", "1c", 0.5, 0.5, 0]], "relaxed_in": "r²SCAN", "starting_structure": "a calculated one from the Alexandria database"}, "values": {"plasma_frequency_eV": 4.31, "rms_fermi_velocity_1e5_m_per_s": 6.73, "resistivity_times_mean_free_path_1e-16_ohm_m2": 18.0, "lowest_plasma_frequency_eV": 4.29, "highest_plasma_frequency_eV": 4.35, "resistivity_times_mean_free_path_along_best_axis_1e-16_ohm_m2": 17.2, "resistivity_times_mean_free_path_along_worst_axis_1e-16_ohm_m2": 18.5}, "ground_state": {"method": "r²SCAN", "program": "dft", "energy_above_hull_meV_per_atom": 42, "magnetic_order": "none"}, "notes_on_the_results": {"notes": ["The plasma frequency is 4.29 eV in the ab plane and 4.35 along c, with a root mean square of 4.31. On their own k-mesh, these sums have 0.48 states per eV and atom at the Fermi level.", "The resistivity times λ is 18.5 × 10⁻¹⁶ Ω m² in the ab plane and 17.2 along c, with a harmonic mean of 18.0.", "The remaining notes are on the crystal's structure and ground state.", "The crystal lies 42 meV per atom above another structure of this formula, one from OQMD in space group P2_1/m."]}, "run_times": {"this_property": ["r²SCAN single point with band energies, 3 runs (4 atoms, 350 k-points): from 18 s (bands at 70 k-points) to 32 s (bands at 320 k-points) on 4 vCPUs (Intel Xeon), summing to 70 s.", "BoltzTraP2, band interpolation and Boltzmann transport, 2 runs (4 atoms, 3 bands): 4 s (70 irreducible k-points) and 4 s (180 irreducible k-points) on 4 vCPUs (AMD EPYC).", "Together these used 5.2 vCPU-minutes."]}}